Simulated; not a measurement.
{"formula": "Eu3Fe5O12", "space_group": "Ia-3d", "property": "a calculation that gave no result", "of": "relaxed structure and ground state", "method": {"name": "vdW-DF2", "program": "VASP 6.6.1", "in_general": "The crystal is relaxed with density functional theory in VASP, a plane-wave PAW code, using vdW-DF2, a nonlocal van der Waals functional, with spin. DFT starts from a learned potential's guess (PET-MAD or PET-OMat) where that lies near the starting structure, and from the starting structure too where the guess goes far. A few collinear magnetic orders are tried wherever a moment survives, and the relaxation keeps the starting symmetry unless such an order lowers it. All this is at 0 K, for perfectly ordered crystals, without zero-point energy, spin–orbit coupling or a Hubbard U. VASP gives the energies, forces and stresses, and our own optimiser moves the atoms and the cell, with the stress corrected for the finite cutoff."}, "notes": ["Its times may leave out other runs that it had begun."], "structure": {"relaxed_in": null, "starting_structure": "a measured one from the Crystallography Open Database", "before_relaxation": {"space_group": "Ia-3d", "cell": {"a": 12.497}, "sites": [["Eu", "24c", 0.125, 0, 0.25], ["Fe", "16a", 0, 0, 0], ["Fe", "24d", 0.375, 0, 0.25], ["O", "96h", 0.0278, 0.0555, 0.6485]]}}, "notes_on_the_results": {"notes": ["It was stopped before it finished."]}, "run_times": {"this_calculation": ["The learned potential PET-OMat, first guess at the structure, which DFT may not use (80 atoms): 8 s on 4 vCPUs (AMD EPYC).", "VASP, vdW-DF2 single point (80 atoms, 2×2×2 k-mesh, spin-polarised, light settings): 4.3 h on 32 vCPUs (Intel Xeon).", "The learned potential PET-OMat, finite-difference Hessian to precondition DFT's relaxation (80 atoms): 12 s on 4 vCPUs (AMD EPYC).", "VASP, vdW-DF2 relaxation, unfinished (80 atoms, 3×3×3 k-mesh, spin-polarised): 5.0 h on 32 vCPUs (AMD EPYC).", "Together these used 298 vCPU-hours."]}}